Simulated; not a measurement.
{"series": "Ag adatoms at steps of Au", "what_changes": "the step", "about": "These values are gathered from the members' own records, and the series may have further members that aren't given here. A pair of members is compared in the methods that have both. The methods disagree on it if two put it in opposite orders, each by more than any stated margin, and it's otherwise too close to tell if one is within that margin. Signs are counted likewise. A percentage is null where the mean size is within the margin. Agreement between methods doesn't show that they're right.", "quantities": [{"quantity": "barrier for hopping along the step's foot, in eV", "methods_and_checks": ["Plane-wave PAW in the DFT code. Sites and paths were searched on a learned potential that was corrected to each member's first method, and were converged in every semilocal one, while any hybrid's values are single points. The steps lie only four to six rows apart, and wider terraces weren't tried. That, the slab's thinness and its k-mesh can each move a small value by a large part of itself. A barrier for hopping is the highest saddle on the lowest route that was found from the adatom's lowest site to a copy of it, less that site's energy. Against 5 measured barriers along steps, r²SCAN+rVV10's median error is 35% (0.27 eV), and against 10 measured Ehrlich–Schwoebel barriers it is 0.15 eV (120% of their mean size), with 0.68 eV the worst. PBEsol's are 39% and 136%, and RPBE's 30% and 98%. Always guessing the median measured value would err by 18% and 0.05 eV (44%), so both miss our marks. It was noticed afterwards that one measured descent probably counts from a trap at the step's brink. Counted so, r²SCAN+rVV10's median error falls to 0.10 eV (85%), which still misses. Real steps have kinks, at which descent can be easier."], "members": [{"member": "a B step (with a triangular microfacet) of Au(111)", "r²SCAN+rVV10": 0.28, "PBEsol": 0.302, "RPBE": 0.184}, {"member": "a close-packed step of Au(100)", "r²SCAN+rVV10": 0.359, "PBEsol": 0.391, "RPBE": 0.265}, {"member": "an A step (with a square microfacet) of Au(111)", "r²SCAN+rVV10": 0.378, "PBEsol": 0.419, "RPBE": 0.312}], "agreement": {"margin": 0.02, "all methods": {"on_each_member's_sign": {"agree": 3, "disagree": 0}, "on_each_pair's_order": {"agree": 2, "disagree": 0, "too_close_to_tell": 1}}, "PBEsol against r²SCAN+rVV10": {"on_each_member's_sign": {"agree": 3, "disagree": 0}, "on_each_pair's_order": {"agree": 2, "disagree": 0, "too_close_to_tell": 1}, "mean_difference": 0.0317, "mean_absolute_difference_as_percent_of_the_mean_size": 9.3, "mean_absolute_difference_in_changes_between_members_as_percent_of_their_mean_size": 19.4}, "RPBE against r²SCAN+rVV10": {"on_each_member's_sign": {"agree": 3, "disagree": 0}, "on_each_pair's_order": {"agree": 2, "disagree": 0, "too_close_to_tell": 1}, "mean_difference": -0.0853, "mean_absolute_difference_as_percent_of_the_mean_size": 25.2, "mean_absolute_difference_in_changes_between_members_as_percent_of_their_mean_size": 30.6}}}, {"quantity": "Ehrlich–Schwoebel barrier, by a hop, in eV", "methods_and_checks": ["Plane-wave PAW in the DFT code. Sites and paths were searched on a learned potential that was corrected to each member's first method, and were converged in every semilocal one, while any hybrid's values are single points. The steps lie only four to six rows apart, and wider terraces weren't tried. That, the slab's thinness and its k-mesh can each move a small value by a large part of itself. An Ehrlich–Schwoebel barrier is the descent's saddle less that of the terrace's hop. Against 5 measured barriers along steps, r²SCAN+rVV10's median error is 35% (0.27 eV), and against 10 measured Ehrlich–Schwoebel barriers it is 0.15 eV (120% of their mean size), with 0.68 eV the worst. PBEsol's are 39% and 136%, and RPBE's 30% and 98%. Always guessing the median measured value would err by 18% and 0.05 eV (44%), so both miss our marks. It was noticed afterwards that one measured descent probably counts from a trap at the step's brink. Counted so, r²SCAN+rVV10's median error falls to 0.10 eV (85%), which still misses. Real steps have kinks, at which descent can be easier."], "members": [{"member": "a B step (with a triangular microfacet) of Au(111)", "r²SCAN+rVV10": 0.215, "PBEsol": 0.171, "RPBE": 0.078}, {"member": "a close-packed step of Au(100)", "r²SCAN+rVV10": 0.204, "PBEsol": 0.159, "RPBE": 0.082}, {"member": "an A step (with a square microfacet) of Au(111)", "r²SCAN+rVV10": 0.197, "PBEsol": 0.173, "RPBE": 0.073}], "agreement": {"margin": 0.02, "all methods": {"on_each_member's_sign": {"agree": 3, "disagree": 0}, "on_each_pair's_order": {"agree": 0, "disagree": 0, "too_close_to_tell": 3}}, "PBEsol against r²SCAN+rVV10": {"on_each_member's_sign": {"agree": 3, "disagree": 0}, "on_each_pair's_order": {"agree": 0, "disagree": 0, "too_close_to_tell": 3}, "mean_difference": -0.0377, "mean_absolute_difference_as_percent_of_the_mean_size": 18.3, "mean_absolute_difference_in_changes_between_members_as_percent_of_their_mean_size": null}, "RPBE against r²SCAN+rVV10": {"on_each_member's_sign": {"agree": 3, "disagree": 0}, "on_each_pair's_order": {"agree": 0, "disagree": 0, "too_close_to_tell": 3}, "mean_difference": -0.128, "mean_absolute_difference_as_percent_of_the_mean_size": 62.2, "mean_absolute_difference_in_changes_between_members_as_percent_of_their_mean_size": null}}}, {"quantity": "Ehrlich–Schwoebel barrier, by exchange, in eV", "methods_and_checks": ["Plane-wave PAW in the DFT code. Sites and paths were searched on a learned potential that was corrected to each member's first method, and were converged in every semilocal one, while any hybrid's values are single points. The steps lie only four to six rows apart, and wider terraces weren't tried. That, the slab's thinness and its k-mesh can each move a small value by a large part of itself. An Ehrlich–Schwoebel barrier is the descent's saddle less that of the terrace's hop. Against 5 measured barriers along steps, r²SCAN+rVV10's median error is 35% (0.27 eV), and against 10 measured Ehrlich–Schwoebel barriers it is 0.15 eV (120% of their mean size), with 0.68 eV the worst. PBEsol's are 39% and 136%, and RPBE's 30% and 98%. Always guessing the median measured value would err by 18% and 0.05 eV (44%), so both miss our marks. It was noticed afterwards that one measured descent probably counts from a trap at the step's brink. Counted so, r²SCAN+rVV10's median error falls to 0.10 eV (85%), which still misses. Real steps have kinks, at which descent can be easier."], "members": [{"member": "a B step (with a triangular microfacet) of Au(111)", "r²SCAN+rVV10": 0.192, "PBEsol": 0.244, "RPBE": 0.194}, {"member": "a close-packed step of Au(100)", "r²SCAN+rVV10": -0.011, "PBEsol": 0.053, "RPBE": 0.022}, {"member": "an A step (with a square microfacet) of Au(111)", "r²SCAN+rVV10": 0.133, "PBEsol": 0.186, "RPBE": 0.1}], "agreement": {"margin": 0.02, "all methods": {"on_each_member's_sign": {"agree": 2, "disagree": 0, "too_close_to_tell": 1}, "on_each_pair's_order": {"agree": 3, "disagree": 0}}, "PBEsol against r²SCAN+rVV10": {"on_each_member's_sign": {"agree": 2, "disagree": 0, "too_close_to_tell": 1}, "on_each_pair's_order": {"agree": 3, "disagree": 0}, "mean_difference": 0.0563, "mean_absolute_difference_as_percent_of_the_mean_size": 50.3, "mean_absolute_difference_in_changes_between_members_as_percent_of_their_mean_size": 5.9}, "RPBE against r²SCAN+rVV10": {"on_each_member's_sign": {"agree": 2, "disagree": 0, "too_close_to_tell": 1}, "on_each_pair's_order": {"agree": 3, "disagree": 0}, "mean_difference": 0.000667, "mean_absolute_difference_as_percent_of_the_mean_size": 20.2, "mean_absolute_difference_in_changes_between_members_as_percent_of_their_mean_size": 32.5}}}, {"quantity": "energy at the step's foot, from the terrace, in eV", "methods_and_checks": ["Plane-wave PAW in the DFT code. Sites and paths were searched on a learned potential that was corrected to each member's first method, and were converged in every semilocal one, while any hybrid's values are single points. The steps lie only four to six rows apart, and wider terraces weren't tried. That, the slab's thinness and its k-mesh can each move a small value by a large part of itself. It is negative where the step's foot binds the adatom more strongly than the terrace does. It wasn't checked against measurements."], "members": [{"member": "a B step (with a triangular microfacet) of Au(111)", "r²SCAN+rVV10": -0.587, "PBEsol": -0.567, "RPBE": -0.331}, {"member": "a close-packed step of Au(100)", "r²SCAN+rVV10": -0.236, "PBEsol": -0.215, "RPBE": -0.111}, {"member": "an A step (with a square microfacet) of Au(111)", "r²SCAN+rVV10": -0.665, "PBEsol": -0.638, "RPBE": -0.425}], "agreement": {"margin": 0.02, "all methods": {"on_each_member's_sign": {"agree": 3, "disagree": 0}, "on_each_pair's_order": {"agree": 3, "disagree": 0}}, "PBEsol against r²SCAN+rVV10": {"on_each_member's_sign": {"agree": 3, "disagree": 0}, "on_each_pair's_order": {"agree": 3, "disagree": 0}, "mean_difference": 0.0227, "mean_absolute_difference_as_percent_of_the_mean_size": 4.6, "mean_absolute_difference_in_changes_between_members_as_percent_of_their_mean_size": 1.6}, "RPBE against r²SCAN+rVV10": {"on_each_member's_sign": {"agree": 3, "disagree": 0}, "on_each_pair's_order": {"agree": 3, "disagree": 0}, "mean_difference": 0.207, "mean_absolute_difference_as_percent_of_the_mean_size": 41.7, "mean_absolute_difference_in_changes_between_members_as_percent_of_their_mean_size": 30.5}}}, {"quantity": "adsorption energy at the step's foot, in eV", "methods_and_checks": ["Plane-wave PAW in the DFT code. Sites and paths were searched on a learned potential that was corrected to each member's first method, and were converged in every semilocal one, while any hybrid's values are single points. The steps lie only four to six rows apart, and wider terraces weren't tried. That, the slab's thinness and its k-mesh can each move a small value by a large part of itself. An adsorption energy is from the clean slab and the free atom, and is negative where the atom binds. Against 26 measured adsorption energies of metal atoms, nearly all on metals, r²SCAN+rVV10's median error is 26% (0.53 eV; always guessing the measured median gives 15%), and it binds too strongly in 21. That misses our mark of 10%."], "members": [{"member": "a B step (with a triangular microfacet) of Au(111)", "r²SCAN+rVV10": -3.137, "PBEsol": -3.015, "RPBE": -1.971}, {"member": "a close-packed step of Au(100)", "r²SCAN+rVV10": -3.152, "PBEsol": -3.044, "RPBE": -2.004}, {"member": "an A step (with a square microfacet) of Au(111)", "r²SCAN+rVV10": -3.164, "PBEsol": -3.041, "RPBE": -2.026}], "agreement": {"margin": 0.02, "all methods": {"on_each_member's_sign": {"agree": 3, "disagree": 0}, "on_each_pair's_order": {"agree": 1, "disagree": 0, "too_close_to_tell": 2}}, "PBEsol against r²SCAN+rVV10": {"on_each_member's_sign": {"agree": 3, "disagree": 0}, "on_each_pair's_order": {"agree": 1, "disagree": 0, "too_close_to_tell": 2}, "mean_difference": 0.118, "mean_absolute_difference_as_percent_of_the_mean_size": 3.7, "mean_absolute_difference_in_changes_between_members_as_percent_of_their_mean_size": null}, "RPBE against r²SCAN+rVV10": {"on_each_member's_sign": {"agree": 3, "disagree": 0}, "on_each_pair's_order": {"agree": 1, "disagree": 0, "too_close_to_tell": 2}, "mean_difference": 1.15, "mean_absolute_difference_as_percent_of_the_mean_size": 36.5, "mean_absolute_difference_in_changes_between_members_as_percent_of_their_mean_size": null}}}]}